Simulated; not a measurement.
{"material": "BaSn₀.₅Ti₀.₅O₃/BaSnO₃ on BaSnO₃(001)", "family": "junctions of perovskite oxides", "design": {"substrate": "BaSnO3", "face": "001", "first": "BaSn0.5Ti0.5O3", "second": "BaSnO3"}, "junction": "BaSn₀.₅Ti₀.₅O₃/BaSnO₃ on BaSnO₃(001)", "structure": "perovskite", "substrate": "BaSnO₃", "face": "(001)", "method": {"program": "dft", "version": "0.2.0 for most permittivities and relaxations of superlattices", "settings": "PAW at 520 eV. Each layer is relaxed in r²SCAN as a strained bulk crystal. Its band edges are those of a dielectric-dependent hybrid, which is PBE0 with its share of exact exchange set once to the inverse of the layer's electronic permittivity in r²SCAN. r²SCAN adds the shifts from a finer k-mesh and from spin–orbit coupling. The potentials at the atoms of an r²SCAN superlattice line up the two layers, whose middles are held while the interfaces relax, and the barriers are the mean of its two interfaces'."}, "check_against_measurements": {"summary": "The barrier for holes was compared with five measured junctions (Schafranek et al., 2011; Treske et al., 2015; Baniecki et al., 2017; Kim et al., 2019; Hoffmann et al., 2026), which are too few for a verdict. Two of the five are photoemission values that their authors think 0.3 and 0.4 eV too small, and two more junctions were left out since laboratories disagree. Its mean error was 0.58 eV in a value, more than the measured values' mean size of 0.34 eV, and 0.43 eV in a change between two junctions, which beats predicting no change (0.73 eV) only through one of the five. Two barriers calculated as 1.1 eV were measured as 0.16 and 0.30 eV, and one calculated as −0.54 eV as 0.15 eV. HSE06, which hadn't been chosen beforehand, did better on the same five, with 0.37 eV in a value and 0.16 eV in a change. The barrier for electrons did worse than predicting no change, with a mean error of 1.2 eV on six junctions, whose values were derived from valence offsets and gaps, or from tunnelling fits that their authors call underestimates (Kim et al., 2017 and 2019; Cho et al., 2021). Alloys and the gaps are unchecked.", "properties": {"barrier for holes": {"bar": "missed, with too few cases, an error in a change of 0.43 eV, against a bar of 0.35 and 0.73 for predicting no change, and an error in a value of 0.58 eV, against a bar of 0.17", "least_change_taken_as_resolved": "0.75 eV"}}, "failed": {"barrier for electrons": "an error in a change of 0.83 eV, against a bar of 0.13 and 0.27 for predicting no change"}}, "warnings": "An alloy is one small ordered cell, the interfaces are undoped, and the atoms don't vibrate. Whether a layer could be grown, or would relax its strain, separate or take another structure, is untested. Each bulk layer keeps a centre of inversion, so a ferroelectric is calculated unpolarised. The superlattice's free planes can polarise. In five junctions with a titanate, barring their moves in the plane changed the r²SCAN line-up by up to 0.05 eV. Relaxed in the DFT code's r²SCAN, eleven alloys' lattice constants lay from 0.1% below to 0.8% above the interpolated ones, so an alloy's strains can be out by that much. Two B cations in equal amounts are in rock-salt order, whose gap may be far from a random alloy's. The layers share an AO plane at one interface and a BO₂ plane at the other, and the barriers are the mean of the two. Those planes leave no charge even where the cations' valences differ, so any electron gas is left out.", "definitions": "The barrier for electrons is the second layer's conduction edge less the first's, and that for holes is the first's valence edge less the second's. Of the four methods, the last is the result, and the only one that the check against measurements speaks of. The substrate only sets the lattice in the plane. Strain is positive under tension, against a lattice that in an alloy is interpolated linearly between calculated ones.", "barriers_from_the_first_layer_into_the_second_eV": {"r²SCAN": {"electrons": -1.786, "holes": 0.135}, "HSE06": {"electrons": -1.923, "holes": 0.193}, "dielectric-dependent hybrid": {"electrons": -1.875, "holes": 0.346}, "that hybrid with spin–orbit coupling": {"electrons": -1.871, "holes": 0.345}}, "calculated_alignment": "staggered (type II)", "layers": [{"material": "BaSn₀.₅Ti₀.₅O₃", "is_an_ordered_model_of_an_alloy": true, "strains_along_the_cell_vectors_in_the_plane_percent": [1.69, 1.69], "principal_strains_in_the_plane_percent": [1.69, 1.69], "strain_along_the_growth_percent": -1.14, "mean_bonds_A": {"Sn–O": 2.094, "Ti–O": 1.998}, "mean_B_O_B_angles_degrees": {"in the plane": 180.0, "across the plane": 180.0}, "electronic_permittivity_r2scan": 4.91, "share_of_exact_exchange": 0.204, "orbitals_of_the_edges_r2scan": {"valence": {"O 2p": 0.999}, "conduction": {"O 2s": 0.145, "O 2p": 0.055, "Sn 5s": 0.283, "Ti 3d": 0.51}}, "gap_eV": {"r²SCAN": 3.217, "HSE06": 4.244, "dielectric-dependent hybrid": 4.558, "that hybrid with spin–orbit coupling": 4.557}, "structure_before_relaxing_A": {"symbols": ["O", "O", "O", "O", "O", "O", "O", "O", "O", "O", "O", "O", "Sn", "Ti", "Ti", "Sn", "Ba", "Ba", "Ba", "Ba"], "cell": [[5.842, 0.0, 0.0], [0.0, 5.842, 0.0], [0.0, 0.0, 8.043785]], "positions": [[1.31445, 1.60655, -0.201086], [4.23545, 1.31445, 0.201086], [1.60655, 4.52755, -0.201086], [4.52755, 4.23545, 0.201086], [0.292112, 0.0, 2.010946], [2.628888, 2.921, 2.010946], [1.31445, 1.60655, 4.222979], [4.23545, 1.31445, 3.820806], [1.60655, 4.52755, 4.222979], [4.52755, 4.23545, 3.820806], [-0.292112, 0.0, 6.032839], [3.213112, 2.921, 6.032839], [0.0, 0.0, 0.0], [2.921, 2.921, 0.0], [0.0, 0.0, 4.021893], [2.921, 2.921, 4.021893], [2.921, 0.0, 2.010946], [0.0, 2.921, 2.010946], [2.921, 0.0, 6.032839], [0.0, 2.921, 6.032839]]}, "structure_after_relaxing_A": {"symbols": ["O", "O", "O", "O", "O", "O", "O", "O", "O", "O", "O", "O", "Sn", "Ti", "Ti", "Sn", "Ba", "Ba", "Ba", "Ba"], "cell": [[5.842, 0.0, 0.0], [0.0, 5.842, 0.0], [3.7e-05, 0.0, 8.032544]], "positions": [[1.493286, 1.493248, 8.032556], [4.348747, 1.493248, 3.2e-05], [1.49329, 4.348752, 8.032512], [4.348751, 4.348752, -1.3e-05], [4e-05, 4.3e-05, 2.059114], [2.920979, 2.921043, 1.957158], [1.427765, 1.427752, 4.016304], [4.414267, 1.427752, 4.016285], [1.42777, 4.414248, 4.016259], [4.414272, 4.414248, 4.01624], [5.841997, -4.3e-05, 5.973429], [2.921058, 2.920957, 6.075386], [0.0, 0.0, -0.0], [2.921, 2.921, -0.0], [1.8e-05, 0.0, 4.016272], [2.921018, 2.921, 4.016272], [2.921019, 1.5e-05, 2.008137], [-1e-06, 2.921015, 2.008135], [2.921017, -1.5e-05, 6.024407], [3.8e-05, 2.920985, 6.024409]]}}, {"material": "BaSnO₃", "is_an_ordered_model_of_an_alloy": false, "strains_along_the_cell_vectors_in_the_plane_percent": [0.0, 0.0], "principal_strains_in_the_plane_percent": [0.0, 0.0], "strain_along_the_growth_percent": 0.01, "mean_bonds_A": {"Sn–O": 2.066}, "mean_B_O_B_angles_degrees": {"in the plane": 180.0, "across the plane": 180.0}, "electronic_permittivity_r2scan": 4.35, "share_of_exact_exchange": 0.23, "orbitals_of_the_edges_r2scan": {"valence": {"O 2p": 1.0}, "conduction": {"O 2s": 0.264, "Sn 5s": 0.685, "Ba 5s": 0.006, "Ba 6s": 0.045}}, "gap_eV": {"r²SCAN": 1.566, "HSE06": 2.514, "dielectric-dependent hybrid": 3.029, "that hybrid with spin–orbit coupling": 3.031}, "structure_before_relaxing_A": {"symbols": ["O", "O", "O", "O", "O", "O", "O", "O", "O", "O", "O", "O", "Sn", "Sn", "Sn", "Sn", "Ba", "Ba", "Ba", "Ba"], "cell": [[5.842, 0.0, 0.0], [0.0, 5.842, 0.0], [0.0, 0.0, 8.262]], "positions": [[1.31445, 1.60655, -0.206546], [4.23545, 1.31445, 0.206546], [1.60655, 4.52755, -0.206546], [4.52755, 4.23545, 0.206546], [0.292106, 0.0, 2.0655], [2.628894, 2.921, 2.0655], [1.31445, 1.60655, 4.337546], [4.23545, 1.31445, 3.924454], [1.60655, 4.52755, 4.337546], [4.52755, 4.23545, 3.924454], [-0.292106, 0.0, 6.1965], [3.213106, 2.921, 6.1965], [0.0, 0.0, 0.0], [2.921, 2.921, 0.0], [0.0, 0.0, 4.131], [2.921, 2.921, 4.131], [2.921, 0.0, 2.0655], [0.0, 2.921, 2.0655], [2.921, 0.0, 6.1965], [0.0, 2.921, 6.1965]]}, "structure_after_relaxing_A": {"symbols": ["O", "O", "O", "O", "O", "O", "O", "O", "O", "O", "O", "O", "Sn", "Sn", "Sn", "Sn", "Ba", "Ba", "Ba", "Ba"], "cell": [[5.842, 0.0, 0.0], [0.0, 5.842, 0.0], [0.0, 0.0, 8.262715]], "positions": [[1.460458, 1.460565, 8.26254], [4.381458, 1.460435, 0.000175], [1.460542, 4.381565, 8.26254], [4.381542, 4.381435, 0.000175], [0.000294, 3.1e-05, 2.065679], [2.920706, 2.921031, 2.065679], [1.460458, 1.460565, 4.131533], [4.381458, 1.460435, 4.131183], [1.460542, 4.381565, 4.131533], [4.381542, 4.381435, 4.131183], [5.841706, -3.1e-05, 6.197037], [2.921294, 2.920969, 6.197037], [0.0, 0.0, 0.0], [2.921, 2.921, 0.0], [0.0, 0.0, 4.131358], [2.921, 2.921, 4.131358], [2.921014, 0.000143, 2.065679], [-1.4e-05, 2.921143, 2.065679], [2.920986, -0.000143, 6.197037], [1.4e-05, 2.920857, 6.197037]]}}], "superlattice": {"thicknesses_A": {"BaSn₀.₅Ti₀.₅O₃": 22.1, "BaSnO₃": 26.9}, "atoms_held": [1, 3, 6, 8, 11, 14, 17, 20, 23, 26, 29, 31, 34, 36, 39, 42, 45, 48, 51, 53, 56, 59, 63, 66, 70, 73, 76, 79, 82, 85, 89, 92, 95, 98, 102, 105, 108, 111, 115, 118], "structure_before_relaxing_A": {"symbols": ["O", "O", "O", "O", "O", "O", "O", "O", "O", "O", "O", "O", "O", "O", "O", "O", "O", "O", "O", "O", "O", "O", "O", "O", "O", "O", "O", "O", "O", "O", "O", "O", "O", "Sn", "Sn", "Sn", "Ti", "Ti", "Ti", "Ti", "Ti", "Sn", "Sn", "Sn", "Ba", "Ba", "Ba", "Ba", "Ba", "Ba", "Ba", "Ba", "Ba", "Ba", "Ba", "O", "O", "O", "O", "O", "O", "O", "O", "O", "O", "O", "O", "O", "O", "O", "O", "O", "O", "O", "O", "O", "O", "O", "O", "O", "O", "O", "O", "O", "O", "O", "O", "O", "O", "O", "O", "O", "O", "O", "Sn", "Sn", "Sn", "Sn", "Sn", "Sn", "Sn", "Sn", "Sn", "Sn", "Sn", "Sn", "Sn", "Ba", "Ba", "Ba", "Ba", "Ba", "Ba", "Ba", "Ba", "Ba", "Ba", "Ba", "Ba", "Ba"], "cell": [[5.842, 0.0, 0.0], [0.0, 5.842, 0.0], [0.000102, 0.0, 48.94332]], "positions": [[1.493249, 1.493248, 1.2e-05], [1.493286, 1.493248, 8.032556], [1.493323, 1.493248, 16.0651], [4.348784, 1.493248, 8.032576], [4.348821, 1.493248, 16.06512], [1.493355, 4.348752, 48.943288], [1.49329, 4.348752, 8.032512], [1.493327, 4.348752, 16.065056], [4.348788, 4.348752, 8.032531], [4.348825, 4.348752, 16.065075], [4e-05, 4.3e-05, 2.059114], [7.7e-05, 4.3e-05, 10.091658], [0.000114, 4.3e-05, 18.124202], [2.920979, 2.921043, 1.957158], [2.921016, 2.921043, 9.989702], [2.921053, 2.921043, 18.022246], [1.427765, 1.427752, 4.016304], [1.427802, 1.427752, 12.048848], [1.427839, 1.427752, 20.081392], [4.414267, 1.427752, 4.016285], [4.414304, 1.427752, 12.048829], [4.414341, 1.427752, 20.081373], [1.42777, 4.414248, 4.016259], [1.427807, 4.414248, 12.048803], [1.427844, 4.414248, 20.081347], [4.414272, 4.414248, 4.01624], [4.414309, 4.414248, 12.048784], [4.414346, 4.414248, 20.081328], [5.841997, 5.841957, 5.973429], [3.4e-05, 5.841957, 14.005973], [2.921058, 2.920957, 6.075386], [2.921095, 2.920957, 14.10793], [2.921132, 2.920957, 22.140474], [0.0, 0.0, 0.0], [3.7e-05, 0.0, 8.032544], [7.4e-05, 0.0, 16.065088], [2.921037, 2.921, 8.032544], [2.921074, 2.921, 16.065088], [1.8e-05, 0.0, 4.016272], [5.5e-05, 0.0, 12.048816], [9.2e-05, 0.0, 20.08136], [2.921018, 2.921, 4.016272], [2.921055, 2.921, 12.048816], [2.921092, 2.921, 20.08136], [2.921019, 1.5e-05, 2.008137], [2.921056, 1.5e-05, 10.040681], [2.921093, 1.5e-05, 18.073225], [5.841999, 2.921015, 2.008135], [3.6e-05, 2.921015, 10.040679], [7.3e-05, 2.921015, 18.073223], [2.921017, 5.841985, 6.024407], [2.921054, 5.841985, 14.056951], [3.8e-05, 2.920985, 6.024409], [7.5e-05, 2.920985, 14.056953], [0.000112, 2.920985, 22.089497], [1.46056, 1.460565, 24.154999], [1.46056, 1.460565, 32.417714], [1.46056, 1.460565, 40.680429], [4.38156, 1.460435, 24.155349], [4.38156, 1.460435, 32.418064], [4.38156, 1.460435, 40.680779], [4.381458, 1.460435, 0.000175], [1.460644, 4.381565, 24.154999], [1.460644, 4.381565, 32.417714], [1.460644, 4.381565, 40.680429], [4.381644, 4.381435, 24.155349], [4.381644, 4.381435, 32.418064], [4.381644, 4.381435, 40.680779], [4.381542, 4.381435, 0.000175], [0.000396, 3.1e-05, 26.220853], [0.000396, 3.1e-05, 34.483568], [0.000396, 3.1e-05, 42.746283], [2.920808, 2.921031, 26.220853], [2.920808, 2.921031, 34.483568], [2.920808, 2.921031, 42.746283], [1.46056, 1.460565, 28.286707], [1.46056, 1.460565, 36.549422], [1.46056, 1.460565, 44.812137], [4.38156, 1.460435, 28.286357], [4.38156, 1.460435, 36.549072], [4.38156, 1.460435, 44.811787], [1.460644, 4.381565, 28.286707], [1.460644, 4.381565, 36.549422], [1.460644, 4.381565, 44.812137], [4.381644, 4.381435, 28.286357], [4.381644, 4.381435, 36.549072], [4.381644, 4.381435, 44.811787], [5.841808, 5.841969, 22.089496], [5.841808, 5.841969, 30.352211], [5.841808, 5.841969, 38.614926], [5.841808, 5.841969, 46.877641], [2.921396, 2.920969, 30.352211], [2.921396, 2.920969, 38.614926], [2.921396, 2.920969, 46.877641], [0.000102, 0.0, 24.155174], [0.000102, 0.0, 32.417889], [0.000102, 0.0, 40.680604], [2.921102, 2.921, 24.155174], [2.921102, 2.921, 32.417889], [2.921102, 2.921, 40.680604], [2.921, 2.921, -0.0], [0.000102, 0.0, 28.286532], [0.000102, 0.0, 36.549247], [0.000102, 0.0, 44.811962], [2.921102, 2.921, 28.286532], [2.921102, 2.921, 36.549247], [2.921102, 2.921, 44.811962], [2.921116, 0.000143, 26.220853], [2.921116, 0.000143, 34.483568], [2.921116, 0.000143, 42.746283], [8.8e-05, 2.921143, 26.220853], [8.8e-05, 2.921143, 34.483568], [5.842088, 2.921143, 42.746283], [2.921088, 5.841857, 22.089496], [2.921088, 5.841857, 30.352211], [2.921088, 5.841857, 38.614926], [2.921088, 5.841857, 46.877641], [0.000116, 2.920857, 30.352211], [0.000116, 2.920857, 38.614926], [0.000116, 2.920857, 46.877641]]}, "structure_after_relaxing_A": {"symbols": ["O", "O", "O", "O", "O", "O", "O", "O", "O", "O", "O", "O", "O", "O", "O", "O", "O", "O", "O", "O", "O", "O", "O", "O", "O", "O", "O", "O", "O", "O", "O", "O", "O", "Sn", "Sn", "Sn", "Ti", "Ti", "Ti", "Ti", "Ti", "Sn", "Sn", "Sn", "Ba", "Ba", "Ba", "Ba", "Ba", "Ba", "Ba", "Ba", "Ba", "Ba", "Ba", "O", "O", "O", "O", "O", "O", "O", "O", "O", "O", "O", "O", "O", "O", "O", "O", "O", "O", "O", "O", "O", "O", "O", "O", "O", "O", "O", "O", "O", "O", "O", "O", "O", "O", "O", "O", "O", "O", "O", "Sn", "Sn", "Sn", "Sn", "Sn", "Sn", "Sn", "Sn", "Sn", "Sn", "Sn", "Sn", "Sn", "Ba", "Ba", "Ba", "Ba", "Ba", "Ba", "Ba", "Ba", "Ba", "Ba", "Ba", "Ba", "Ba"], "cell": [[5.842, 0.0, 0.0], [0.0, 5.842, 0.0], [0.000102, 0.0, 48.94332]], "positions": [[1.459564, 1.459255, -0.030543], [1.493286, 1.493248, 8.032556], [1.493673, 1.493618, 16.06387], [4.348784, 1.493248, 8.032576], [4.348433, 1.493619, 16.063911], [1.45967, 4.382745, 48.912733], [1.49329, 4.348752, 8.032512], [1.493677, 4.348382, 16.063826], [4.348788, 4.348752, 8.032531], [4.348437, 4.348381, 16.063866], [0.000187, 4.3e-05, 2.059409], [7.7e-05, 4.3e-05, 10.091658], [5.5e-05, 4.3e-05, 18.125236], [2.921514, 2.921043, 2.005111], [2.921016, 2.921043, 9.989702], [2.921014, 2.921043, 18.019981], [1.427024, 1.42705, 4.027574], [1.427802, 1.427752, 12.048848], [1.426725, 1.426692, 20.083168], [4.414922, 1.427055, 4.027461], [4.414304, 1.427752, 12.048829], [4.415346, 1.426692, 20.083139], [1.427029, 4.41495, 4.027529], [1.427807, 4.414248, 12.048803], [1.42673, 4.415308, 20.083123], [4.414927, 4.414945, 4.027416], [4.414309, 4.414248, 12.048784], [4.415351, 4.415308, 20.083094], [5.842069, 5.841957, 5.978615], [3.4e-05, 5.841957, 14.005973], [2.921144, 2.920957, 6.084312], [2.921095, 2.920957, 14.10793], [2.921088, 2.920957, 22.11052], [-0.001274, 0.0, -0.023515], [3.7e-05, 0.0, 8.032544], [5e-05, -0.0, 16.067256], [2.921037, 2.921, 8.032544], [2.92105, 2.921, 16.06109], [-0.000801, -0.0, 4.01823], [5.5e-05, 0.0, 12.048816], [4.6e-05, -0.0, 20.093107], [2.920385, 2.921, 4.037597], [2.921055, 2.921, 12.048816], [2.92104, 2.921, 20.07162], [2.918833, 1.5e-05, 2.027919], [2.921056, 1.5e-05, 10.040681], [2.921058, 1.5e-05, 18.072587], [5.84029, 2.921015, 2.027917], [3.6e-05, 2.921015, 10.040679], [5.4e-05, 2.921015, 18.072587], [2.920804, 5.841985, 6.031739], [2.921054, 5.841985, 14.056951], [3.2e-05, 2.920985, 6.031732], [7.5e-05, 2.920985, 14.056953], [4.8e-05, 2.920985, 22.088014], [1.459646, 1.459687, 24.152949], [1.46056, 1.460565, 32.417714], [1.46014, 1.460609, 40.674047], [4.382387, 1.459571, 24.153046], [4.38156, 1.460435, 32.418064], [4.381147, 1.460385, 40.674371], [4.382252, 1.459949, -0.03047], [1.45973, 4.382443, 24.152949], [1.460644, 4.381565, 32.417714], [1.460224, 4.381521, 40.674047], [4.382471, 4.382299, 24.153046], [4.381644, 4.381435, 32.418064], [4.381231, 4.381485, 40.674371], [4.382336, 4.381921, -0.03047], [0.000169, 3.1e-05, 26.218078], [0.000396, 3.1e-05, 34.483568], [-0.000159, 3.1e-05, 42.734373], [2.920942, 2.921031, 26.223368], [2.920808, 2.921031, 34.483568], [2.920491, 2.921031, 42.732199], [1.460795, 1.460823, 28.286107], [1.46056, 1.460565, 36.549422], [1.460249, 1.460653, 44.793318], [4.381277, 1.460698, 28.285913], [4.38156, 1.460435, 36.549072], [4.380702, 1.460892, 44.793126], [1.460879, 4.381307, 28.286107], [1.460644, 4.381565, 36.549422], [1.460333, 4.381477, 44.793318], [4.381361, 4.381172, 28.285913], [4.381644, 4.381435, 36.549072], [4.380786, 4.380978, 44.793126], [5.842028, 5.841969, 22.056669], [5.841902, 5.841969, 30.351369], [5.841808, 5.841969, 38.614926], [5.841907, 5.841969, 46.854461], [2.92127, 2.920969, 30.353054], [2.921396, 2.920969, 38.614926], [2.921346, 2.920969, 46.848801], [5.9e-05, 0.0, 24.146131], [0.000102, 0.0, 32.417889], [-0.000238, 0.0, 40.674437], [2.921049, 2.921, 24.165407], [2.921102, 2.921, 32.417889], [2.920776, 2.921, 40.673263], [2.919815, 2.921, -0.04348], [7.4e-05, 0.0, 28.284204], [0.000102, 0.0, 36.549247], [-0.000805, 0.0, 44.795065], [2.921085, 2.921, 28.288926], [2.921102, 2.921, 36.549247], [2.920186, 2.921, 44.789741], [2.921069, 0.000143, 26.219894], [2.921116, 0.000143, 34.483568], [2.920507, 0.000143, 42.733321], [6.8e-05, 2.921143, 26.219896], [8.8e-05, 2.921143, 34.483568], [5.841483, 2.921143, 42.73332], [2.921061, 5.841857, 22.088013], [2.921083, 5.841857, 30.351917], [2.921088, 5.841857, 38.614926], [2.919124, 5.841857, 46.852283], [9.1e-05, 2.920857, 30.351919], [0.000116, 2.920857, 38.614926], [-0.001849, 2.920857, 46.852283]]}}, "run_times": ["r²SCAN relaxation of a strained layer in the DFT code, 4 runs (20 atoms): 24 to 51 s each on 16 vCPUs (AMD EPYC, Intel Xeon).", "r²SCAN bands and permittivity of a strained layer in the DFT code, 2 runs (20 atoms): 43 to 57 s each on 16 vCPUs (AMD EPYC).", "r²SCAN, HSE06, dielectric-dependent hybrid and spin–orbit levels of a strained layer in the DFT code, 2 runs (20 atoms): 77 to 113 s each on 16 vCPUs (AMD EPYC).", "r²SCAN relaxation of the superlattice (120 atoms): 159 s on 16 vCPUs (AMD EPYC)."]}